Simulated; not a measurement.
{"formula": "Li3Ba2NbN4", "space_group": "C2/c", "property": "large polarons", "method": {"name": "r²SCAN, by Fröhlich's model and Feynman's solution of it, from the band masses, the Born charges and the vibrations at Γ", "program": "dft", "known_error": "In our tests on six simple semiconductors and halides, the electrons' coupling lay within 20% of the value that follows from measurements in five (listed by Devreese, arXiv:cond-mat/0004497) and was half of it in CuCl (whose measured phonon we took from memory), and holes, edges of d or f bands and compounds of Pb, Bi or Po weren't tested."}, "notes": ["Masses are in electron masses, at the polar phonons' energy from each band edge, and α is the Fröhlich coupling. The model leaves out short-range forces, which can trap a carrier whatever its α.", "Here k is in the reciprocal vectors of the cell that is given.", "The remaining notes are on the crystal's structure and ground state.", "The gap in r²SCAN is typically 20 to 30% too narrow, by our tests."], "values": {"electron_frohlich_coupling": null, "electron_polaron_binding_meV": null, "electron_polaron_mass_m_e": null, "hole_frohlich_coupling": 4.01, "hole_polaron_binding_meV": 187, "hole_polaron_mass_m_e": null, "mean_longitudinal_polar_phonon_meV": 44}, "structure": {"cell": {"a": 11.245, "b": 5.653, "c": 11.049, "beta": 118.75}, "sites": [["Li", "4e", 0, 0.1145, 0.25], ["Li", "8f", 0.1777, 0.2077, 0.544], ["Ba", "8f", 0.1518, 0.2821, 0.1113], ["Nb", "4e", 0, 0.6357, 0.25], ["N", "8f", 0.0777, 0.1611, 0.6624], ["N", "8f", 0.1376, 0.4282, 0.3873]], "relaxed_in": "r²SCAN", "starting_structure": "a calculated one from the Materials Project"}, "ground_state": {"method": "r²SCAN", "program": "dft", "energy_above_hull_meV_per_atom": 4, "magnetic_order": "none"}, "notes_on_the_results": {"notes": ["ε∞ is 5.52 and ε₀ is 18.2, and 1/ε∞ − 1/ε₀, as a mean over directions, is 0.126. The longitudinal polar modes that screen most lie between 19 and 93 meV. One mean stands for them only roughly.", "Electrons, at a point near k = (0.15, 0, −0.42): the conductivity mass is 1.6, and α uses ⟨√m⟩² = 1.8. Summed over the polar modes, α is 3.17, and with a mean phonon of 44 meV the length √(ħ/2mω) is 6.8 Å. The polaron is bound by 147 meV, and its mass is 3.8. With the band's anisotropy, the coupling adds to the polaron's mass, to first order, as α = 3.93 would in a round band. By direction and band, the masses run from about 0.75 to 3.8 or more, so one mass stands for them only roughly. The conductivity mass and the polaron's mass are unsure, since they depend on how the band is interpolated and averaged between the calculated directions. None of these numbers for the electrons counts as a value, since in r²SCAN another valley at a point near k = (0.21, 0.26, 0.14), or a flat stretch of the band, lies within 0.05 eV of their edge, and the model leaves that out.", "Holes, at a point near k = (0.5, 0.39, −0.54): the conductivity mass is 2.4, and α uses ⟨√m⟩² = 2.9. Summed over the polar modes, α is 4.01, and with a mean phonon of 44 meV the length √(ħ/2mω) is 5.4 Å. The polaron is bound by 187 meV, and its mass is 8.3. With the band's anisotropy, the coupling adds to the polaron's mass, to first order, as α = 5.24 would in a round band. By direction and band, the masses run from about 1.3 to 12 or more, so one mass stands for them only roughly. So heavy a carrier, with so short a length, may really be a small polaron, which this model doesn't describe. The band is no ellipsoid, and by a rough estimate its warping could change the polaron's mass by over a fifth. So the polaron's mass counts as no value.", "Each band within 0.12 eV of an edge is calculated out to 0.4 Å⁻¹ from it, and interpolated smoothly between the calculated directions. The conductivity mass is from the carriers' mean squared speed in those bands, by Boltzmann's weights. Their kT is set to two fifths of the phonons' energy, so that a parabolic band's current would be carried at that energy.", "For the coupling and the range of masses, a band is taken as a parabola in each direction, which understates α and the polaron's mass where it flattens further out. Where it doesn't reach the phonons' energy, the parabola is fitted where it comes nearest to that, and is rough. In the coupling, a split-off band counts by its Boltzmann factor at 300 K, or is left out if it's over 0.04 eV away and flat in some direction. A polaron's mass is the conductivity mass times the factor that Feynman's whole solution gives for the ellipsoid that best fits its band."]}, "run_times": {"this_property": ["r²SCAN DFPT Γ-point phonons, permittivity and Born charges with their ground state (20 atoms, 64 k-points, further k-points of its own for the field's response): 54 s on 16 vCPUs (AMD EPYC).", "r²SCAN single point with band energies, 2 runs (20 atoms, 30 k-points): 20 s (bands at 196 k-points) and 25 s (bands at 393 k-points) on 16 vCPUs (AMD EPYC).", "r²SCAN single point with band energies, 3 runs (20 atoms, 30 k-points): from 8 s (bands at 1 k-point) to 10 s (bands at 15 k-points) on 4 vCPUs (AMD EPYC), summing to 28 s.", "r²SCAN single point with band energies (20 atoms, 30 k-points, bands at 393 k-points): 2.0 min on 4 vCPUs (Intel Xeon).", "Together these used 36 vCPU-minutes."]}}